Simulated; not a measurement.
{"formula": "Pt9Zn2In", "space_group": "P4/mmm", "property": "electric field gradients and quadrupole couplings", "method": {"name": "r²SCAN", "program": "dft", "known_error": "These runs use's own PAW data, which differ from the ground state's."}, "notes": ["The gradients are for atoms at rest. Vzz is the tensor's principal value of largest size. A coupling is the size of eQVzz/h, for the isotope's tabulated quadrupole moment Q (Stone, IAEA, INDC(NDS)-0833, 2021). A site's number counts its element's sites in the structure's order.", "Spin–orbit coupling is left out, which can move the gradients at and beside Pt and In. In our tests it moved some heavy elements' by next to nothing, and Bi's in Bi₂Se₃ by over half."], "caution": "Some of these results are doubtful; see the notes after them.", "values": {"sites": {"Pt1": {"Vzz_1e21_V_per_m2": -10.5, "asymmetry": 0.0, "Vzz_axis": "along c"}, "Pt2": {"Vzz_1e21_V_per_m2": -7.75, "asymmetry": 0.17, "Vzz_axis": "at right angles to c"}, "Pt3": {"Vzz_1e21_V_per_m2": -6.61, "asymmetry": 0.0, "Vzz_axis": "along c"}, "Pt4": {"Vzz_1e21_V_per_m2": -8.27, "asymmetry": 0.11, "Vzz_axis": "at right angles to c"}, "Zn": {"Vzz_1e21_V_per_m2": -0.12, "asymmetry": 0.0, "isotope": "67Zn", "quadrupole_coupling_size_MHz": 0.368, "highest_NQR_line_MHz": 0.111}, "In": {"Vzz_1e21_V_per_m2": 1.36, "asymmetry": 0.0, "isotope": "115In", "quadrupole_coupling_size_MHz": 25.4, "highest_NQR_line_MHz": 4.23}}}, "structure": {"cell": {"a": 3.936, "c": 11.809}, "sites": [["Pt", "1a", 0, 0, 0], ["Pt", "2e", 0, 0.5, 0.5], ["Pt", "2g", 0, 0, 0.3374], ["Pt", "4i", 0, 0.5, 0.1753], ["Zn", "2h", 0.5, 0.5, 0.3375], ["In", "1c", 0.5, 0.5, 0]], "relaxed_in": "r²SCAN", "starting_structure": "a calculated one from the Alexandria database"}, "ground_state": {"method": "r²SCAN", "program": "dft", "energy_above_hull_meV_per_atom": 6, "magnetic_order": "none"}, "notes_on_the_results": {"notes": ["At Pt3, a coarser mesh of k-points changes the gradient by 6%.", "By Löwdin's projections in the DFT code, Pt1's d orbitals hold 9.06 electrons, and dxy + dx²−y² − (dxz + dyz)/2 − dz² is +0.04, with z along the axis of Vzz; Pt2's d orbitals hold 9.05 electrons, and dxy + dx²−y² − (dxz + dyz)/2 − dz² is +0.12, with z along the axis of Vzz; Pt4's d orbitals hold 9.04 electrons, and dxy + dx²−y² − (dxz + dyz)/2 − dz² is +0.09, with z along the axis of Vzz. These counts move charge from anions to cations, so they compare only between sites with like neighbours, and to about 0.03 electron. A positive imbalance makes Vzz more positive, but uneven p orbitals, which aren't counted, often outweigh it.", "The gradient at Pt1, Pt2, Pt3 and Pt4 is what is left of large parts that cancel.", "At Zn and In, a coarser mesh of k-points may change the gradient by up to a quarter, or by 0.04 × 10²¹ V/m² where it is small.", "We haven't compared a gradient at Pt1, Pt2, Pt3 and Pt4 with measurement, so the known error doesn't cover it."]}, "run_times": {"this_property": ["r²SCAN single point with electric field gradients (12 atoms, 1,014 k-points): 1.8 min on 4 vCPUs (Intel Xeon).", "r²SCAN single point with electric field gradients on a coarser k-mesh as a check (12 atoms, 486 k-points): 68 s on 4 vCPUs (Intel Xeon).", "r²SCAN single point (12 atoms, 486 k-points): 32 s on 4 vCPUs (AMD EPYC).", "Together these used 14 vCPU-minutes."]}}